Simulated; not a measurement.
{"formula": "Mg2CuAu3", "space_group": "Cmmm", "property": "relaxed structure and formation energy", "method": {"name": "r²SCAN", "program": "dft", "known_error": "On alloys and other crystals with few anions or none in our tests, it missed measured formation enthalpies by 0.05 eV per atom and volumes by 1.5% on average. Its competing phases and elements may have used any of our builds. Put on one zero, their energies agreed within 0.13 meV per atom in nine of ten, but about one magnetic run in fifty ended in another state."}, "notes": ["A learned potential took the relaxation's first steps, and DFT finished it. No distortion of lower symmetry was looked for, except any that an order of spins or orbitals brings, so the crystal may be unstable against one.", "The values with spin–orbit coupling rest on a further run, with no atom moved. All the others leave it out.", "The hull is built from a list of measured and predicted phases of these elements, in the same method. Most of those were relaxed by a learned potential and then loosely by DFT, which in a few left the potential's cell as it was.", "In our tests the cohesive energies of 22 transition metals missed by 0.4 eV per atom on average, and a compound carries its elements' errors in proportion.", "The states at the Fermi level are averaged over about 0.1 eV.", "A label such as Mg1 counts that element's sites, in the structure's order.", "The formation energy is relative to hcp Mg, fcc Cu and fcc Au.", "Our list of phases has no other structure of this formula, so none was compared."], "values": {"formation_energy_eV_per_atom": -0.425, "energy_above_hull_meV_per_atom": 19, "cohesive_energy_eV_per_atom": 3.36, "band_gap_eV": 0.0, "states_at_fermi_level_per_eV_per_atom": 0.27, "unenhanced_sommerfeld_coefficient_mJ_per_K2_per_mol_of_atoms": 0.64, "density_g_per_cm3": 11.88, "volume_Å3_per_atom": 16.38, "magnetic_order": "none", "formation_energy_with_spin_orbit_eV_per_atom": -0.432, "band_gap_with_spin_orbit_eV": 0.0, "states_at_fermi_level_with_spin_orbit_per_eV_per_atom": 0.27, "dimensions_of_bonding": 3, "is_polar": false, "nearest_neighbours_Å": {"Cu–Au": 2.69, "Mg–Au": 2.76}, "neighbours": {"Mg1": "8 Au (4 at 2.78 and 4 at 2.90 Å) and 6 Mg at 3.19 Å", "Mg2": "8 Au (4 at 2.76 and 4 at 2.79 Å), 4 Cu at 3.14 Å and 2 Mg at 3.19 Å", "Mg3": "8 Au (2 at 2.77, 2 at 2.78 and 4 at 2.83 Å), 4 Mg (2 at 3.19 and 2 at 3.23 Å) and 2 Cu at 3.19 Å", "Cu": "8 Au (2 at 2.69 and 6 at 2.72 Å) and 4 Mg (2 at 3.14 and 2 at 3.19 Å)", "Au1": "2 Cu at 2.69 Å, 6 Mg (2 at 2.76, 2 at 2.77 and 2 at 2.78 Å) and 6 Au (1 at 3.15, 1 at 3.23 and 4 at 3.27 Å)", "Au2": "3 Cu at 2.72 Å, 5 Mg at 2.78 to 2.90 Å and 5 Au (1 at 3.00, 2 at 3.09 and 2 at 3.27 Å)"}, "shortest_distances_of_other_pairs_Å": {"Cu–Cu": 3.33}, "lowest_mixture_of_other_formulas": [{"formula": "Mg2Au3", "space_group": "I4/mmm", "share_of_atoms": 0.833, "formation_energy_eV_per_atom": -0.533, "structure_is_from": "Alexandria"}, {"formula": "Cu", "share_of_atoms": 0.167}], "energy_above_that_mixture_meV_per_atom": 19}, "structure": {"cell": {"a": 4.529, "b": 13.603, "c": 6.381}, "sites": [["Mg", "2a", 0, 0, 0], ["Mg", "2d", 0, 0, 0.5], ["Mg", "4i", 0, 0.3349, 0], ["Cu", "4j", 0, 0.3397, 0.5], ["Au", "4l", 0, 0.5, 0.2529], ["Au", "8n", 0, 0.1729, 0.2652]], "relaxed_in": "r²SCAN", "before_relaxation": {"source": "a calculated one from the Alexandria database", "space_group": "Cmmm", "cell": {"a": 4.503, "b": 13.499, "c": 6.703}, "sites": [["Mg", "2a", 0, 0, 0], ["Mg", "2d", 0, 0, 0.5], ["Mg", "4i", 0, 0.3341, 0], ["Cu", "4j", 0, 0.3399, 0.5], ["Au", "4l", 0, 0.5, 0.2505], ["Au", "8n", 0, 0.1721, 0.265]]}}, "notes_on_the_results": {"notes": ["No lower state came from starting with parallel spins."]}, "run_times": {"relaxation_and_ground_state": ["The learned potential PET-MAD, first guess at the structure, which DFT may not use (12 atoms): 13 s on 4 vCPUs (AMD EPYC).", "r²SCAN single point, 5 runs (12 atoms): from 14 s (160 k-points, light settings) to 69 s (432 k-points) on 4 vCPUs (Intel Xeon), summing to 2.4 min.", "r²SCAN relaxation (12 atoms, 192 k-points, 6 steps): 11 s on 16 vCPUs (AMD EPYC).", "r²SCAN single point with band energies (12 atoms, 216 k-points, bands at 214 k-points): 12 s on 16 vCPUs (AMD EPYC).", "r²SCAN single point with density of states (12 atoms, 135 k-points, 1,080-point k-mesh for the density of states): 12 s on 16 vCPUs (Intel Xeon).", "r²SCAN+SOC single point with density of states (12 atoms, 135 k-points, 1,080-point k-mesh for the density of states): 46 s on 16 vCPUs (AMD EPYC).", "Together these used 32 vCPU-minutes."]}}